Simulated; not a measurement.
{"formula": "Rb2In2As2O", "space_group": "C2/m", "property": "effective masses", "method": {"name": "r²SCAN+rVV10 without spin–orbit coupling or phonons, as the bare bands' conductivity masses, averaged over each edge's carriers at 300 K", "program": "The DFT code and BoltzTraP2 26.3.1", "known_error": "In our tests against HSE06 with spin–orbit coupling, r²SCAN's mean masses were 8% off for the electrons of 12 semiconductors and 13% off for the holes of nine, which were mostly too light."}, "notes": ["A carrier's mass is the harmonic mean over directions.", "The distance to the next band is the least at one k-point, among the states within 0.1 eV of the edge.", "Spin–orbit coupling on its heavy atoms can change the masses markedly.", "The remaining notes are on the crystal's structure and ground state.", "The gap of an oxide of Zn, Cd, In or tetravalent Sn in r²SCAN+rVV10 is often half the real one."], "structure": {"cell": {"a": 12.992, "b": 4.281, "c": 7.939, "beta": 121.1}, "sites": [["Rb", "4i", 0.4474, 0, 0.6915], ["In", "4i", 0.178, 0, 0.0694], ["As", "4i", 0.1924, 0, 0.7365], ["O", "2a", 0, 0, 0]], "relaxed_in": "r²SCAN+rVV10", "starting_structure": "a calculated one from the Alexandria database"}, "values": {"electron_mass_mₑ": 0.18, "electron_masses_by_direction_mₑ": {"along b": 0.16, "at 10° from the normal to the bc plane": 0.17, "at 10° from c": 0.21}, "electron_density_of_states_mass_mₑ": 0.17, "effective_density_of_conduction_states_at_300_K_per_cm3": 1.8e+18, "conduction_bottom_at": "Γ", "distance_to_the_next_conduction_band_eV": 0.68, "hole_mass_mₑ": 0.94, "hole_masses_by_direction_mₑ": {"along b": 0.39, "along c": 2.3, "normal to the bc plane": 4.7}, "hole_density_of_states_mass_mₑ": 3.1, "effective_density_of_valence_states_at_300_K_per_cm3": 1.4e+20, "valence_top_at": "Γ", "distance_to_the_next_valence_band_eV": 0.0}, "ground_state": {"method": "r²SCAN+rVV10", "program": "dft", "energy_above_hull_meV_per_atom": 0, "magnetic_order": "none"}, "notes_on_the_results": {"notes": ["Two bands meet at the valence top, to within 5 meV."]}, "run_times": {"this_property": ["r²SCAN+rVV10 single point with band energies, 2 runs (7 atoms, 48 k-points): 8 s (bands at 1 k-point) and 25 s (bands at 85 k-points) on 4 vCPUs (Intel Xeon).", "r²SCAN+rVV10 single point with band energies, 4 runs (7 atoms, 48 k-points): from 5 s (bands at 288 k-points) to 16 s (bands at 320 k-points) on 16 vCPUs, summing to 33 s.", "BoltzTraP2, band interpolation and Boltzmann transport (7 atoms, 3 bands, 595 irreducible k-points): 6 s on 4 vCPUs (Intel Xeon).", "Together these used 11 vCPU-minutes."]}}